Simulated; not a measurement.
{"formula": "La4AsNSe2", "space_group": "P2/m", "property": "band gap", "method": {"name": "HSE06, without phonons or spin–orbit coupling", "program": "dft", "known_error": "In our tests HSE06 closed several narrow gaps, of up to 0.3 eV, and an optical one of 0.75 eV. A zero can also be false where the real crystal has a lower symmetry."}, "notes": ["The calculation keeps the crystal's symmetry, so it could miss a gap that needs orbitals or charges to order, or atoms to pair."], "values": {"band_gap_eV": 0.0}, "structure": {"cell": {"a": 7.2, "b": 4.139, "c": 7.368, "beta": 108.9}, "sites": [["La", "2m", 0.2819, 0, 0.7862], ["La", "2n", 0.2667, 0.5, 0.2249], ["As", "1a", 0, 0, 0], ["N", "1e", 0.5, 0.5, 0], ["Se", "1f", 0, 0.5, 0.5], ["Se", "1g", 0.5, 0, 0.5]], "relaxed_in": "r²SCAN+rVV10", "starting_structure": "a calculated one from the Alexandria database"}, "ground_state": {"method": "r²SCAN+rVV10", "program": "dft", "energy_above_hull_meV_per_atom": 89, "band_gap_eV": 0.0, "magnetic_order": "none"}, "run_times": {"this_property": ["HSE06 single point with band energies (8 atoms, 80 k-points, bands at 8 k-points): 30 s on 16 vCPUs (AMD EPYC)."]}}